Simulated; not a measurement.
{"formula": "AmMoO4", "space_group": "C2/c", "property": "relaxed structure and formation energy", "method": {"name": "r²SCAN+U (U = 2.7 eV on Mo)", "program": "dft", "known_error": "On oxides and halides with a U in our tests, it missed measured formation enthalpies by 0.03 eV per atom and volumes by 1% on average."}, "notes": ["DFT took every step of the relaxation. No distortion of lower symmetry was looked for, except any that an order of spins or orbitals brings, so the crystal may be unstable against one.", "The hull is built from a list of measured and predicted phases of these elements, in the same method. Most of those were relaxed by a learned potential and then loosely by DFT, which in a few left the potential's cell as it was.", "The energies of the metals with a U, and of O₂, F₂ and Cl₂, each have a shift that is fitted to measured formation enthalpies.", "The density takes Am's mass number as 243.", "A label such as O1 counts that element's sites, in the structure's order.", "Nearly all the compounds of Am from which the hull is built are copies of like elements' compounds, so a missing competing phase is likelier than usual.", "A partly filled 5f shell has several states in r²SCAN, and a calculation can end in one that is up to 0.1 eV per atom above the lowest, with another gap and another ranking of the magnetic orders. An order of the 5f electrons can distort a crystal far more here than it really does: in our tests it strained a cubic one by 3.5%. In our tests against measurement, r²SCAN bound trivalent americium too weakly, by about 0.8 eV for each Am atom, and tetravalent by 0.4. So it can make americium divalent where it really isn't.", "The moments on americium are the spins alone, without the orbital moment. In trivalent americium, the usual kind, the orbital moment cancels the spin, so americium may really have no moment.", "Americium has no stable isotope, so this crystal is radioactive.", "r²SCAN+U can choose the wrong magnetic order, or give one to a crystal that really has none."], "caution": "Some of these results are doubtful; see the notes after them.", "structure": {"cell": {"a": 7.126, "b": 11.197, "c": 5.125, "beta": 130.54}, "sites": [["Am", "4e", 0, 0.1316, 0.25], ["Mo", "4e", 0, 0.6004, 0.25], ["O", "8f", 0.1453, 0.293, 0.6503], ["O", "8f", 0.2336, 0.467, 0.1939]], "relaxed_in": "r²SCAN+U (U = 2.7 eV on Mo)", "before_relaxation": {"source": "a guess, made by putting other elements into another crystal's structure, with its cell estimated from like compounds, by learned potentials and a fit to DFT's volumes", "space_group": "I4_1/a", "origin_choice": 2, "cell": {"a": 5.324, "c": 11.658}, "sites": [["Am", "4a", 0, 0.25, 0.125], ["Mo", "4b", 0, 0.25, 0.625], ["O", "16f", 0.1489, 0.0078, 0.7081]]}}, "values": {"formation_energy_eV_per_atom": -2.636, "energy_above_hull_meV_per_atom": 20, "band_gap_eV": 0.0, "states_at_fermi_level_per_eV_per_atom": 0.04, "unenhanced_sommerfeld_coefficient_mJ_per_K2_per_mol_of_atoms": 0.1, "density_g_per_cm3": 8.61, "volume_Å3_per_atom": 12.95, "magnetic_order": "ferromagnetic", "kind_of_order_is_decided_in_this_method": true, "net_moment_μB_per_formula_unit": 7.0, "formation_energy_with_spin_orbit_eV_per_atom": -2.661, "band_gap_with_spin_orbit_eV": 0.0, "states_at_fermi_level_with_spin_orbit_per_eV_per_atom": null, "dimensions_of_bonding": 3, "is_polar": false, "nearest_neighbours_Å": {"Mo–O": 1.86, "Am–O": 2.38}, "neighbours": {"Am": "8 O at 2.38 to 2.52 Å", "Mo": "6 O (2 at 1.86, 2 at 1.90 and 2 at 2.39 Å)", "O1": "1 Mo at 1.86 Å and 2 Am at 2.38 and 2.41 Å", "O2": "2 Mo at 1.90 and 2.39 Å and 2 Am at 2.43 and 2.52 Å"}, "shortest_distances_of_other_pairs_Å": {"Mo–Mo": 3.41, "Am–Mo": 3.58, "Am–Am": 3.8}, "lowest_mixture_of_other_formulas": [{"formula": "Am2MoO6", "space_group": "C2/c", "share_of_atoms": 0.75, "formation_energy_eV_per_atom": -2.857, "structure_is_by_analogy": true}, {"formula": "MoO2", "space_group": "P4_2/mnm", "share_of_atoms": 0.25, "formation_energy_eV_per_atom": -2.052, "structure_is_from": "the Materials Project"}], "energy_above_that_mixture_meV_per_atom": 20}, "notes_on_the_results": {"notes": ["Five compounds that might be among its lowest competing phases went uncalculated, so the energy above the hull may be too low.", "The values with spin–orbit coupling rest on a further run, with no atom moved and the spins started along c. All the others leave it out. With Pa to Cm we haven't tested the coupling's effect on the formation energy against measurement, and it can differ much between functionals and between programs. The states vary steeply with energy near the Fermi level, so their average can be far from the density at that level itself.", "The states at the Fermi level are averaged over about 0.1 eV. Its bands overlap so little that this average may be what gives it most of them, so they and the Sommerfeld coefficient are only rough.", "The crystal's relaxation began in space group I4_1/a with 12 atoms in the primitive cell, and didn't keep that symmetry.", "Through its 8 O, Am shares edges with 4 Am and 4 Mo, and corners with 4 Mo. Through its 6 O, Mo shares edges with 4 Am and 2 Mo, and corners with 4 Am.", "The formation energy is relative to distorted double hcp Am (antiferromagnetic in r²SCAN, unlike the real metal), Mo's fitted energy and O₂'s fitted energy.", "Another structure of this formula, one built by analogy with a form of EuMoO₄, in space group I4_1/a, lies 13 meV per atom above the crystal.", "The relaxed crystal is itself among the listed phases, one built by analogy with a form of NdMoO₄.", "Occupations of the d shells' natural orbitals, out of 1 for each spin, with U = 2.7 eV on Mo: Mo, majority 0.95, 0.42, 0.39, 0.38, 0.35 and minority 0.36, 0.35, 0.31, 0.28, 0.21.", "The electrons with a U may settle in several states, and this is the lowest that a search found in this cell. The orbitals with a U have less symmetry than the starting structure, and the atoms were free to follow.", "Any gap is under 0.05 eV, as the valence and conduction bands touch or nearly do. r²SCAN puts the filled 5f levels of americium too high and the empty ones too low, which can close a gap, and then makes its magnetic order unreliable.", "A U works against bonds between atoms of Mo or W, and favours moments in their place. In our tests the U stretched the Mo–Mo pairs of four halides 0.6 to 0.7 Å beyond their measured lengths, which r²SCAN alone missed by 0.2 to 0.3. It stretched two other crystals' by 0.2, and left several as they were. In this crystal, atoms of Mo or W have moments, and their polyhedra share edges or faces. Not all such neighbours really bond. But if these do, their moments, their couplings and the gap may be false, and a form with shorter bonds may be more stable. An oxide may also seem much more stable than it is: of 36 with such moments, the U lowered the energy above the hull in 28, and by over 100 meV per atom in 11.", "With spin–orbit coupling it has no gap, as the valence and conduction bands, of both spins together, overlap by at least 0.07 eV. Without it there is none, as they touch.", "The crystal comes out as a metal with its U, which suits insulators: a U favours moments, and an order of charges or orbitals that would open a gap can be missed."]}, "run_times": {"relaxation_and_ground_state": ["r²SCAN+U single point, 19 runs (spin-polarised): from 20 s (12 atoms, 75 k-points, light settings) to 1.8 min (12 atoms, 128 k-points, light settings) on 4 vCPUs, summing to 17 min.", "r²SCAN+U single point, 39 runs (spin-polarised): from 25 s (24 atoms, 64 k-points, light settings) to 13 min (48 atoms, 160 k-points) on 16 vCPUs (Intel Xeon), summing to 54 min.", "r²SCAN+U single point (48 atoms, 128 k-points, spin-polarised): 5.6 min on 32 vCPUs (Intel Xeon).", "r²SCAN+U search for the lowest filling of the orbitals, 3 runs (spin-polarised, light settings): from 49 s (24 atoms, 8 k-points) to 73 s (12 atoms, 16 k-points) on 4 vCPUs, summing to 3.2 min.", "r²SCAN+U relaxation, 10 runs (spin-polarised): from 54 s (24 atoms, 64 k-points, 2 steps) to 29 min (48 atoms, 32 k-points, 21 steps) on 16 vCPUs (Intel Xeon), summing to 96 min.", "r²SCAN+U single point with band energies, 4 runs (12 atoms, 540 k-points, spin-polarised): from 42 s (bands at 19 k-points) to 95 s (bands at 374 k-points) on 16 vCPUs (Intel Xeon), summing to 4.0 min.", "r²SCAN+U single point with density of states (12 atoms, 128 k-points, 1,024-point k-mesh for the density of states, spin-polarised): 46 s on 16 vCPUs (Intel Xeon).", "r²SCAN+U+SOC single point with density of states (12 atoms, 128 k-points, 1,024-point k-mesh for the density of states): 4.7 min on 16 vCPUs (Intel Xeon).", "r²SCAN+U+SOC single point with band energies (12 atoms, 128 k-points, bands at 17 k-points): 3.3 min on 16 vCPUs (Intel Xeon).", "Together these used 48 vCPU-hours."]}}